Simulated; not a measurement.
{"formula": "La4S2Br3", "space_group": "P-3m1", "property": "orbital make-up of the electronic states", "method": {"name": "r²SCAN+rVV10, with Löwdin's projections of the states", "program": "our DFT code", "known_error": "In our tests on 61 crystals, our DFT code and VASP agreed within 0.05 eV on a centre and 1 point on a share nine times in ten, but another choice of orbitals often changes a share by 10 to 60% of itself, and typically moves a centre by 0.1 eV, or by 0.3 for an early metal's d and 0.7 for a metal's p."}, "notes": ["Our DFT code projects the states on free atoms' orbitals, made orthogonal by Löwdin's method, and our own script averages over energy, so counts and shares are approximate.", "A shell's centre is the mean energy of the middle 80% of its filled states, over all its element's atoms, and its marks are the means around their 10% and 90% points. Its count includes its share of the bonds, so a formally empty shell has one too.", "Energies are from the Fermi level, and states are counted down to −12 eV, or −17 for La 5d, S 3p and Br 4p. A shell may have gaps between its marks, so its centre is a mean and needn't be a level. Weight in a distant band can pull a mark far out, and the centre too.", "Densities of states are of both spins, and are converged to about 5%, except beside narrow peaks and in dips. Those at the Fermi level are averaged over about 0.1 eV, so beside a steep edge they take in its tail.", "The rest of the states lies in shells that aren't named, such as most elements' outer s, or in no orbital, as between the atoms. Most metals' empty p shells aren't projected on, so their neighbours' counts and shares take in part of that weight.", "The d shell of La is wide enough to take in part of the neighbours' states, so its weight in the filled states and at the Fermi level can be too high.", "The f shell of La is empty in the free atom, so its count is mixed in from other states, and its weight in the filled states and at the Fermi level depends much on the projection.", "These states are calculated without spin–orbit coupling, which would split Br 4p."], "structure": {"cell": {"a": 4.182, "c": 17.093}, "sites": [["La", "2c", 0, 0, 0.3005], ["La", "2d", "1/3", "2/3", 0.1196], ["S", "2d", "1/3", "2/3", 0.7897], ["Br", "1a", 0, 0, 0], ["Br", "2d", "1/3", "2/3", 0.4113]], "relaxed_in": "r²SCAN+rVV10", "starting_structure": "a calculated one from the Alexandria database"}, "values": {"filled_shells": {"La 5d": {"electrons_per_atom": 2.1, "centre_eV": -3.26, "lower_mark_eV": null, "upper_mark_eV": -0.4}, "La 4f": {"electrons_per_atom": 0.2, "centre_eV": -2.45, "lower_mark_eV": -5.5, "upper_mark_eV": -0.1}, "S 3p": {"electrons_per_atom": 4.3, "centre_eV": -4.97, "lower_mark_eV": -5.6, "upper_mark_eV": -4.4}, "Br 4p": {"electrons_per_atom": 5.2, "centre_eV": -5.47, "lower_mark_eV": -7.0, "upper_mark_eV": -4.4}}, "states_at_the_fermi_level_per_eV_per_atom": 0.52, "mean_states_per_eV_per_atom_in_ranges_from_the_fermi_level": {"−1.5 to 0 eV": 0.33, "−0.3 to 0 eV": 0.35, "0 to 0.3 eV": 0.7, "0 to 1.5 eV": 1.29}, "shares_at_the_fermi_level_percent": {"La 5d": 71, "La 4f": 18, "Br 4p": 2, "S 3p": 1, "the rest": 7}, "states_at_the_fermi_level_per_eV_per_atom_of_its_element": {"La 5d": 0.84, "La 4f": 0.21, "S 3p": 0.032, "Br 4p": 0.036}}, "ground_state": {"method": "r²SCAN+rVV10", "program": "our DFT code", "energy_above_hull_meV_per_atom": 18, "magnetic_order": "none"}, "notes_on_the_results": {"notes": ["Part of La 5d lies far down, among the s bands, which pull its lower mark down to −8.7 eV, so that isn't given as a value.", "Within 1.5 eV of the Fermi level the density of states, per eV and atom and averaged over about 0.1 eV, is highest (5.43) at the upper end of that range. Within 1.5 eV of the Fermi level it is lowest (0.17) at the lower end of that range."]}, "run_times": {"this_property": ["Our DFT code, r²SCAN+rVV10 single point with density of states (9 atoms, 300 k-points, 1,296-point k-mesh for the density of states): 26 s on 16 vCPUs (Intel Xeon)."]}}